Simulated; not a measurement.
{"film": "Co", "face": "Co(0001)", "precursor": "Co2(CO)8", "co_reactants": ["CH3OH"], "about": "A calculated cycle of thermal atomic layer deposition (ALD), in growth on one face of the film itself, so it says nothing of nucleation on another material. Its values are calculated, and use a measurement only where they say so. The precursor and the process may never have been tried, and volatility wasn't calculated. * marks an adsorbed species, (g) a gas and (s) a solid. Formulas show which atoms are joined, and no multiple bonds.", "caveat": "In rev-vdW-DF2's tests of this slab with Cl, CO and an adatom, a finer k-mesh than the energies' moved an energy of adsorption by up to 0.02 eV (1.2%), a wider cell (where the site was the same) by 0.01 eV (0.7%), and more held layers by 0.02 eV (0.9%), where the percentages are of those energies' mean size. r²SCAN+rVV10 makes the clean slab a stronger magnet than rev-vdW-DF2 does (1.80 μB an atom against 1.67), and can stand apart on it: counted from CH₄ and H₂, it puts a C atom 0.67 eV higher, against at most 0.13 on the pure metals without spin.", "series": ["Thermal ALD on Co(0001) with CH3OH, in which the metal's precursor changes", "Thermal ALD on Co(0001) from Co2(CO)8, in which the co-reactant changes", "Thermal ALD from Co2(CO)8 and CH3OH, in which the film or its face changes"], "conditions": "Co2(CO)8 at 10 Pa for 2 s, then CH3OH at 100 Pa for 10 s, each followed by 5 s in vacuum. Single Co(CO)4 units are in equilibrium with larger molecules, which are taken to land as such units with no barrier.", "method": {"slab": "The slab was cut from the crystal at rev-vdW-DF2's lattice (a = 2.478, c = 4.003 Å), and is 6.0 Å thick, with its lowest 50% of atoms held. It's a magnet in rev-vdW-DF2, with up to 1.7 μB on an atom, and the learned potentials that proposed its structures take no spin.", "dft": "Plane-wave PAW DFT in our DFT code. Each adsorbed fragment and each step was calculated alone on a slab about 11 to 14 Å wide. Learned potentials proposed poses and paths, and rev-vdW-DF2 gave the structures and the adsorbates' harmonic vibrations. r²SCAN+rVV10, optB88-vdW and RPBE are single points on those. optB88-vdW is close kin to rev-vdW-DF2, so their agreement shows little. RPBE has no dispersion, and can leave a molecule unbound on those structures, which acts as a false barrier to its landing, so its kinetics means little for bulky precursors.", "network": "The steps were listed by rule: the loss of each ligand, the scissions of small fragments, chosen transfers of H and of ligands, and the ways to volatile products. A step outside that list may be faster. A metal complex or silane that any of our cycles doses is taken only in the pose in which it lands, even where a step makes it on the face. Some have a form that is lower by 0.2 to about 2 eV, so such a step can be far too slow. No step here joins C* to C2*, which can matter. ", "rates": "Harmonic transition-state theory, on the adsorbates' own modes less a saddle's lowest, with those under 50 cm⁻¹ raised to that, and ideal gases with their full entropy. There's no tunnelling, and equivalent paths count once. Diffusion and a molecule's landing in its adsorbed state are assumed to have no barrier. An atom joins or leaves a solid, with no barrier, as a bare adatom. On a flat face a lone one usually lies well above the solid, so the last ligand may leave more easily at a real step or island. A metal atom can also do so with one of the face's O, as at a kink, and in a further run with one halogen. Either can give etching, which may or may not be real. Where DFT's layers of a compound film's own elements, or of Al or Zn, gather into islands, atoms also pass straight between those and the solids, which can speed etching as well as growth, though a step's values are a lone adatom's. Other atoms first have to leave theirs.", "simulation": "Our own mean-field rate equations, with 15 sites a nm² and nothing fitted to measurements, ran from the clean face for up to 100 cycles. Residues can go on building up for thousands, so even a growth that isn't marked as still changing may later fall, or stop. By-products never return, one with a metal, Si or B but no C or H leaves no faster than its vapour pressure in that functional allows (where it isn't also a reactant, and the calculated solids and 100 Pa of O2 can make it up; RPBE's is often many powers of ten above the others', and can give false etching), and the face keeps its structure. In a cycle, residues stay on top and block the face, and a solid that their chemical potentials favour is only noted. The precursor was also run by itself, on the steps that all its cycles on this face share, and once more with its metal's carbides, nitrides, oxides and phosphides free to grow and one atomic layer of the film within reach. Any carbon of its own can also become graphite, with no barrier, in a third such run, and in no other. In those three its own O, and its N except on a nitride, are crowded as its other fragments are. No other solid has a surface of its own, so the model can miss the growth of an oxide that ends a real window. The cycles ended sooner only where they repeated exactly, or were very slow to integrate. Any others are marked as still changing if their deposit varied by over 5% plus 0.005 atoms a nm² in the last 30, unless they swing. A swing's mean can depend on the time steps. Bare foreign adatoms that are under 1e-20 a site name no solid, unless the face also holds islands of them, or bare carbon chains.", "crowding": "A fragment's binding weakens as in DFT's layers of it, or of one with the same two or more atoms other than H, and steeply beyond the densest, which a small cell can make too sharp for a large ligand. Any other, and NH3, is raised by the layer's spreading pressure times its van der Waals footprint, and if it's volatile by at most its binding. Any attraction in DFT's layers is left out, unless single atoms gather into islands. A gas with a calculated vapour pressure counts as volatile above 1e-4 Pa, a sharp switch that can itself start or stop the growth. Only this cycle's own layers lend their curves, so another cycle on this face may crowd the same fragment differently. A molecule that may lie on top of the layer takes almost no room, so one that evaporates slowly can pile up past a layer. A metal complex's saddle is raised as its reactants are, and any other by the mean of its two sides. There are no hydrogen bonds between unlike species, so NH3 and H2O are hindered too much. In 5678 of our rev-vdW-DF2 calculations of a fragment or a saddle in a layer of another, made after this rule was chosen, the mean rise was 0.52 eV, and 0.80 eV by this rule, whose mean error was 0.50 eV (77% of the rises' mean size). 40% of those layers were of O, CO, Cl or F, and 75% on pure metals. A full layer can jam, since a step's products need their whole size in it, which can give a false lack of growth. Growth can be very sensitive to those sizes: making one residue 7% smaller cut one cycle's a hundredfold, and giving fragments that differ only in H their own sizes, in place of one, moved some onsets by over 200 K, in several functionals alike. The model also assumes that H crowds only H, that bare metal atoms crowd only each other, that a co-reactant's own O, N, halogen, Si, B, Al or Zn species crowd only each other (but for O beside a halide or oxide precursor), and that all the rest crowd each other. In DFT's layers those groups do crowd each other. The assumption stands in for a real layer's defects and for reactions on top of it, so the groups' amounts can add up to more than a real face holds. One further run has a single group."}, "checks_against_measurements": ["This model missed our pass mark against published processes (70% of each outcome right, and temperatures within 50 K, better than guessing their median and 75% in order). So did an earlier version, whose cases guided its changes. It ran at its own doses, on flat faces, and is fitted to no case, but wasn't built blind to any. Growth counted, self-limited or not, at any temperature that the paper tried, unless one foreign solid stayed favoured. The figures are rev-vdW-DF2's. Its new cases are too few for a pass. Of 6 processes that grew the metal, it grew it in 3, but all of those are just old cases with one more dose. In 6 that grew an oxide or a nitride, it grew no metal, but nothing else either. For 7 precursors, its temperatures of decomposition were a mean 219 K from the published ones (42% of the absolute temperature; +162 K with its sign), or 120 K (23%; +40 K) if their carbon can become graphite, against 85 K for guessing their median. Many of the published ones are only upper bounds, and one is disputed. On the old cases, which are no test of the changes, it grew the metal in 19 of the 24 that did (RPBE in 4, and rev-vdW-DF2 in 2 if every adsorbate crowds every other), and wrongly in 3 of the 11 that didn't. It was off by 78 K (16%; +58 K) in 18 lowest reported temperatures of growth, against 47 K for guessing, and by 267 K (50%; +255 K) in 8 of decomposition, or 126 K (24%; +37 K) with graphite, against 86 K. Temperatures outside 50 to 650 °C count as those ends, and without graphite 9 of the 15 precursors didn't decompose below 650 °C. Most of the processes that grew the metal burn the ligands of Ru, Rh or Ir, and none confirms the model's growth from a chloride, or of a silicide or an aluminide.", "The model also missed our pass mark on published processes for Co, Cu, Ni, Pt, W and four nitrides, with no silicide or aluminide among them. They were listed beforehand, but the model was then changed after runs on closely related cycles, and a few weren't calculated. In rev-vdW-DF2 it grew the metal in 13 of 15 that did (7 if every adsorbate crowds every other, and 4 in RPBE), though two of those were only a Cu precursor's own decomposition. The count stayed at 13 until more of nitrogen's steps were added, which made it 14, but that came after these results had been seen, so the gain is no test. It grew the metal in just 2 of 12 more that had been set aside as poorer tests. It grew a conducting nitride in 2 of 10 that did, and only from 450 °C. Of 28 that gave an oxide, another nitride or nothing, it wrongly grew the conductor in 11 (4 with that crowding), and nothing in 14. With O₂ or O₃ as the only co-reactant, all 12 processes of Co, Cu, Ni and W really gave oxides, but it gave the metal in 7. It was off by a mean 122 K (23% of the absolute temperature; +89 K with its sign) in 11 lowest reported temperatures of growth, most of all on the nitrides, against 79 K for guessing their median. In 11 temperatures of decomposition, many only bounds and none on Cu or Ni, it was off by 264 K (51%; +264 K), or 135 K (26%; +84 K) with graphite, against 66 K. Those figures count as 650 °C the 2 that didn't grow below that, and the 7 that didn't decompose (1 with graphite).", "Against the tabulated enthalpies of 26 whole reactions of 12 precursors (halides, carbonyls and RuO₄), for each molecule of precursor, the mean absolute error was 1.57 eV (47% of the mean size) in rev-vdW-DF2, 1.59 (47%) in r²SCAN+rVV10, 1.94 (57%) in optB88-vdW and 1.76 (52%) in RPBE. Every one was too far uphill in every method, so the methods' spread doesn't show this error. VASP repeated three of them in all but RPBE, and was a further 0.05 to 0.36 eV uphill (2% to 13% of the error). In rev-vdW-DF2, 93 differences between them of over 0.3 eV (5.1 on average) were 15% off, and 95% had the right sign. So rev-vdW-DF2 missed our pass mark (0.5 eV and 15%). For 3 that burn two precursors' ligands, the mean absolute error was 5.53 eV (8.9% of the mean size) in rev-vdW-DF2, 4.46 (7.1%) in r²SCAN+rVV10, 5.67 (9.1%) in optB88-vdW and 4.88 (7.8%) in RPBE. So rev-vdW-DF2 missed our pass mark (the same).", "Against 15 barriers of small molecules on Ru, Rh, Ir and NiAl, derived from measurements (three are those of functionals that match molecular beams, one of them RPBE), the mean absolute error was 0.41 eV (46% of the mean size) in rev-vdW-DF2, 0.50 (55%) in r²SCAN+rVV10, 0.35 (39%) in optB88-vdW and 0.16 (18%) in RPBE. On average rev-vdW-DF2 put the 7 from the gas 0.56 eV (77%) too low, the 5 splittings on the surface 0.29 eV (31%) too low and the 3 recombinations 0.28 eV (22%) too high. In rev-vdW-DF2, 29 differences between them of over 0.2 eV (0.87 on average) were 58% off, and 86% had the right sign. So rev-vdW-DF2 missed our pass mark (0.2 eV and 25%, with differences under 50% off and 85% right in sign). RPBE met it. Trends between faces are barely tested. No measured case had a halogen, a precursor or a large ligand, or was on Mo or a silicide.", "Against 9 binding energies of H, O and small molecules on Ru, Rh and Ir, derived from measurements, the mean absolute error was 0.33 eV (29% of the mean size) in rev-vdW-DF2, 0.49 (43%) in r²SCAN+rVV10, 0.33 (29%) in optB88-vdW and 0.29 (25%) in RPBE. In rev-vdW-DF2, all of them were too strong. RPBE's error is mostly that of NH₃ and two alkanes, which it binds too weakly or not at all. In rev-vdW-DF2, 7 differences between them of over 0.2 eV (0.61 on average) were 25% off, and 100% had the right sign. So rev-vdW-DF2 missed our pass mark (0.2 eV and 25%, with differences under 50% off and 85% right in sign). Trends between faces are barely tested. No measured case had a halogen, a precursor or a large ligand, or was on Mo or a compound."], "this_network": {"fragments": 37, "steps": {"with a saddle": 55, "with no saddle on their lowest proposed path": 2, "with an estimated top": 1}, "layers": 10}, "how_steps_are_given": "Each functional's list is the reaction energy and the barrier (electronic, in eV), and log10 of the rate constant per second at 200, 300 and 400 °C. All are for the bare face, and count from reactants that lie apart, so crowding changes them. A rate is the constant times each reactant's coverage, and a landing's is for one site at its dose's pressure. The bonds and the prefactor are rev-vdW-DF2's, and the prefactor goes with the electronic barrier at 300 °C. The lists of fastest steps rank only scissions, chosen transfers and desorption, and not additions or most other reverse steps, which may be faster.", "cycle": {"simulation": "rev-vdW-DF2's at 50 °C", "outcome": "unlimited growth, with solid C favoured", "its last cycle's balance for each Co atom, to two figures, without traces but with side reactions, which an endless supply of gas can make huge": "0.5 Co2(CO)8(g) → Co(s) + 4 CO(g)", "route": "One closed route along that cycle's net flows, for one unit of Co. Others run beside it, so its net reaction needn't be the balance. On balance this route takes up no CH3OH.", "net": {"reaction": "1/2 Co2(CO)8(g) → Co(s) + 4 CO(g)", "electronic energy, and free energy at 200, 300 and 400 °C with each gas at 1 bar, in eV": {"rev-vdW-DF2": [3.22, 0.56, 0.05, -0.44], "r²SCAN+rVV10": [3.19, 0.53, 0.03, -0.47], "optB88-vdW": [3.13, 0.47, -0.04, -0.53], "RPBE": [2.66, 0.0, -0.51, -1.01]}, "agreement": "The functionals disagree on the sign at 300 °C, where they differ by up to 0.56 eV, or 356% of its mean size.", "by_other_methods": {"about": "Enthalpy at 298 K, partly from measurement. The gases and the solid's free atoms are in each method, in Gaussians, with rev-vdW-DF2's vibrations. The atoms condense by their elements' measured enthalpies of sublimation (CRC Handbook, 2000), and a compound forms from its elements in rev-vdW-DF2. It has no spin–orbit coupling, whose lowering of a heavy atom would put deposition further downhill. No rate or simulation uses it. Against the tabulated enthalpies of 12 reductions of gaseous halides and oxides by H₂, the mean absolute error was 0.46 eV (20% of the mean size) in ωB97M-V, 0.55 (23%) in ωB97M(2) and 0.35 (15%) in CCSD(T). So ωB97M-V missed our pass mark (0.5 eV and 15%). On the 26 reactions by which the slabs' methods were checked, the mean absolute error was 0.72 eV (21% of the mean size) in ωB97M-V, 0.85 (25%) in ωB97M(2) and 0.32 (9.4%) in CCSD(T). On the 3 that burn ligands, the mean absolute error was 1.68 eV (2.7% of the mean size) in ωB97M-V, 1.68 (2.7%) in ωB97M(2) and 0.32 (2.1%) in CCSD(T) (on the 1 that gave a value). No scored case had Rh or Ir. The double hybrid ωB97M(2) can break down on Ni and Co complexes: it gives 4.0 eV for Ni(CO)4 → Ni + 4 CO, over twice CCSD(T)'s 1.9. No scored case had Co.", "enthalpy_at_25_°C_eV": {"ωB97M-V": 0.33, "ωB97M(2)": 4.22}}}, "doses": [{"dose": "Co2(CO)8", "sum": "1/2 Co2(CO)8(g) → Co(s) + 4 CO(g)", "steps": [{"step": "Co2(CO)8(g) → 2 Co(CO)4*", "times": "1/2", "rev-vdW-DF2": [-5.56, 0.0, 3.6, 2.5, 0.4], "r²SCAN+rVV10": [-5.48, 0.0, 2.9, 0.5, -1.3], "optB88-vdW": [-5.08, 0.0, 3.5, 2.0, -0.1], "RPBE": [-1.24, 0.0, -2.9, -4.4, -5.5]}, {"step": "Co(CO)4* → Co(CO)3* + CO*", "note": "In DFT further bonds parted beyond its top.", "rev-vdW-DF2": [-0.08, 10.7, 11.2, 11.5], "r²SCAN+rVV10": [-0.14, 0.13, 11.9, 12.2, 12.3], "optB88-vdW": [-0.14, 0.21, 11.0, 11.4, 11.7], "RPBE": [-0.46, 0.06, 12.6, 12.8, 12.9], "bonds_at_the_saddle": "Co–O 2.48 Å", "log10_prefactor": 13.3}, {"step": "Co(CO)3* → Co(CO)2* + CO*", "rev-vdW-DF2": [-0.14, 0.1, 11.4, 11.6, 11.7], "r²SCAN+rVV10": [0.16, 0.31, 9.2, 9.8, 10.2], "optB88-vdW": [-0.13, 0.18, 10.6, 10.9, 11.1], "RPBE": [-0.21, 0.3, 9.3, 9.9, 10.2], "bonds_at_the_saddle": "Co–O 2.38 Å", "log10_prefactor": 12.5}, {"step": "Co(CO)2* → Co(CO)* + CO*", "rev-vdW-DF2": [0.17, 0.28, 10.3, 10.8, 11.2], "r²SCAN+rVV10": [0.16, 0.21, 11.1, 11.4, 11.7], "optB88-vdW": [0.18, 0.29, 10.2, 10.7, 11.1], "RPBE": [0.16, 0.26, 10.4, 10.9, 11.3], "bonds_at_the_saddle": "Co–O 3.15 Å", "log10_prefactor": 13.2}, {"step": "Co(CO)* → Co* + CO*", "rev-vdW-DF2": [-0.07, 0.08, 11.8, 12.0, 12.1], "r²SCAN+rVV10": [-0.07, 0.04, 12.2, 12.3, 12.4], "optB88-vdW": [-0.1, 0.05, 12.1, 12.2, 12.3], "RPBE": [-0.18, 0.0, 13.0, 12.9, 12.9], "bonds_at_the_saddle": "Co–O 2.92 Å", "log10_prefactor": 12.7}, {"step": "CO* → CO(g)", "times": "4", "rev-vdW-DF2": [1.79, 1.79, -2.8, 0.4, 2.6], "r²SCAN+rVV10": [1.69, 1.69, -1.8, 1.2, 3.3], "optB88-vdW": [1.71, 1.71, -2.0, 1.0, 3.2], "RPBE": [1.22, 1.22, 3.2, 5.3, 6.8], "log10_prefactor": 16.1}, {"step": "Co* → Co(s)", "reaction_energy_eV": {"rev-vdW-DF2": -1.03, "r²SCAN+rVV10": -0.95, "optB88-vdW": -0.98, "RPBE": -0.94}}]}]}, "competing_reactions": {"fastest_steps_of_each_reactant_and_ligand": {"Co(CO)4*": [{"step": "Co(CO)4* → Co(CO)3* + CO*", "values": "as above"}, {"step": "Co(CO)4* → Co(CO)4(g)", "rev-vdW-DF2": [3.64, 3.64, -18.9, -12.1, -7.3], "r²SCAN+rVV10": [3.48, 3.48, -17.2, -10.7, -6.2], "optB88-vdW": [3.37, 3.37, -16.0, -9.7, -5.3], "RPBE": [1.08, 1.08, 8.4, 10.4, 11.8], "log10_prefactor": 19.9}], "CH3OH*": [{"step": "CH3OH* → CH3OH(g)", "rev-vdW-DF2": [0.57, 0.57, 10.5, 11.3, 11.9], "r²SCAN+rVV10": [0.7, 0.7, 9.1, 10.2, 10.9], "optB88-vdW": [0.61, 0.61, 10.0, 11.0, 11.6], "RPBE": [0.0, 0.0, 13.0, 13.1, 13.1], "log10_prefactor": 16.4}, {"step": "CH3OH* → CH3O* + H*", "rev-vdW-DF2": [-0.81, 0.79, 6.4, 7.6, 8.4], "r²SCAN+rVV10": [-1.05, 0.79, 6.4, 7.6, 8.4], "optB88-vdW": [-0.78, 0.85, 5.9, 7.1, 8.0], "RPBE": [-0.53, 0.97, 4.6, 6.1, 7.1], "bonds_at_the_saddle": "O–H 1.30 Å", "log10_prefactor": 14.6}, {"step": "CH3OH* → CH2OH* + H*", "rev-vdW-DF2": [0.03, 0.86, 4.4, 5.7, 6.7], "r²SCAN+rVV10": [-0.05, 0.94, 3.6, 5.0, 6.1], "optB88-vdW": [0.16, 0.97, 3.3, 4.8, 5.9], "RPBE": [0.41, 1.14, 1.5, 3.3, 4.6], "bonds_at_the_saddle": "C–H 1.52 Å", "log10_prefactor": 13.3}], "CO*": [{"step": "CO* → CO(g)", "values": "as above"}, {"step": "CO* → C* + O*", "rev-vdW-DF2": [0.54, 2.28, -11.9, -7.7, -4.8], "r²SCAN+rVV10": [0.79, 2.39, -13.0, -8.7, -5.6], "optB88-vdW": [0.55, 2.31, -12.1, -7.9, -5.0], "RPBE": [0.97, 2.62, -15.5, -10.7, -7.3], "bonds_at_the_saddle": "C–O 1.80 Å", "log10_prefactor": 12.4}]}, "the_precursor_alone": {"about": "One dose and purge of the precursor on the clean face at 400 °C, in rev-vdW-DF2's simulation.", "gases_given_off_less_taken_up_per_nm2": {"CO(g)": 620000, "Co(CO)4(g)": -160000, "Co2(CO)8(g)": -81}, "left_on_each_nm2": {}, "one_of_its_routes": "Co(CO)4(g) → Co(s) + 4 CO(g)", "steps": [{"step": "Co(CO)4(g) → Co(CO)4*", "rev-vdW-DF2": [-3.64, 0.0, 2.8, 3.7, 3.7], "r²SCAN+rVV10": [-3.48, 0.0, 3.7, 3.7, 3.7], "optB88-vdW": [-3.37, 0.0, 3.1, 3.7, 3.7], "RPBE": [-1.08, 0.0, 3.8, 3.7, 3.7]}, {"step": "Co(CO)4* → Co(CO)3* + CO*", "values": "as above"}, {"step": "Co(CO)3* → Co(CO)2* + CO*", "values": "as above"}, {"step": "Co(CO)2* → Co(CO)* + CO*", "values": "as above"}, {"step": "Co(CO)* → Co* + CO*", "values": "as above"}, {"step": "CO* → CO(g)", "times": "4", "values": "as above"}, {"step": "Co* → Co(s)", "values": "as above"}]}, "by_thermodynamics": {"about": "Each reactant's most favourable overall reaction by itself or with the film, whatever its rate, among the calculated solids and this network's gases, by rev-vdW-DF2's free energy at 300 °C.", "Co2(CO)8": {"reaction": "Co(CO)4(g) → Co(s) + 2 C(s) + 2 CO2(g)", "electronic energy, and free energy at 200, 300 and 400 °C with each gas at 1 bar, in eV": {"rev-vdW-DF2": [-2.71, -2.78, -2.8, -2.82], "r²SCAN+rVV10": [-2.86, -2.93, -2.95, -2.97], "optB88-vdW": [-2.55, -2.62, -2.65, -2.67], "RPBE": [-2.08, -2.15, -2.17, -2.19]}, "agreement": "The functionals agree on the sign at 300 °C, where they differ by up to 0.78 eV, or 30% of its mean size."}, "CH3OH": {"reaction": "CH3OH(g) → 1/4 CO2(g) + 3/4 CH4(g) + 1/2 H2O(g)", "electronic energy, and free energy at 200, 300 and 400 °C with each gas at 1 bar, in eV": {"rev-vdW-DF2": [-0.68, -0.99, -1.04, -1.09], "r²SCAN+rVV10": [-0.7, -1.01, -1.06, -1.11], "optB88-vdW": [-0.68, -0.99, -1.04, -1.1], "RPBE": [-0.78, -1.09, -1.15, -1.2]}, "agreement": "The functionals agree on the sign at 300 °C, where they differ by up to 0.11 eV, or 10% of its mean size."}}, "decomposition_in_the_gas": {"method": "Single points in Gaussian bases in our DFT code, on PBE0-D3(BJ) structures, for the single steps that a search with the learned potential OrbMol-v2 found likeliest. Saddles have transition-state theory's rates, and bonds that break without one a ceiling, from rejoining at every collision. The rates are for 10 Pa of the vapour in 100 Pa of N2, and are forward ones alone, so less is lost where the products rejoin. Surfaces, chains and routes of several steps aren't counted, and can be far faster. Against 5 measured rates of silanes' and aluminium alkyls' eliminations at high pressure, the rates were off by a mean factor of 18.1 in ωB97M-V, 19.8 in PBE0-D3(BJ) and 86.0 in r²SCAN-D4. As free-energy barriers, in ωB97M-V, 8 differences between them of over 0.2 eV (0.68 on average) were 29% off, and 100% had the right sign. So ωB97M-V missed our pass mark (tenfold, with differences under 50% off and 85% right in sign). No transition metal's rate was checked, nor the slowing at low pressure. These rates aren't in the simulation.", "Co2(CO)8": {"fastest_at_400_°C": "Co(CO)4 → Co(CO)3 + CO", "doubts": ["Some of these results are doubtful; see the notes after them."], "log10 of a ceiling on the calculated channels' forward rate per second at 200, 300 and 400 °C": {"ωB97M-V": [3.9, 5.0, 5.7], "PBE0-D3(BJ)": [2.6, 4.2, 5.1], "r²SCAN-D4": [4.0, 2.8, 4.0], "ωB97M(2)": [-4.2, -0.1, 2.8], "CCSD(T)": [4.8, 3.4, 4.5]}, "note": "The rate also counts the bridged molecule's own channels, which fade as it splits, so it can fall with temperature.", "notes_on_the_results": {"doubts": ["ωB97M-V's energy of Co(CO)4 → Co(CO)3 + CO is 36 kJ/mol below CCSD(T)'s 147 (both electronic), so the main value is unsure.", "The energy of Co(CO)4 → Co(CO)3 + CO by ωB97M(2) lies 40 kJ/mol outside the other functionals' 111 to 160 (all electronic). Either side may be wrong."]}}, "CH3OH": {"fastest_at_400_°C": "CH3OH → CH3 + OH", "log10 of a ceiling on the calculated channels' forward rate per second at 200, 300 and 400 °C": {"ωB97M-V": [-27.2, -20.1, -15.0], "PBE0-D3(BJ)": [-26.3, -19.3, -14.4], "r²SCAN-D4": [-24.5, -17.9, -13.2], "ωB97M(2)": [-27.5, -20.3, -15.2], "CCSD(T)": [-26.8, -19.7, -14.8]}}}}, "simulated_growth": {"about": "Simulated every 25 °C. Growth is the metal's atoms a nm² in the last cycle, and counts from 0.15. It's unlimited, as in chemical vapour deposition, if it's over 30 or if a dose of the precursor by itself still deposits over a quarter as much after 200 to 1,900 s of it, on the shared steps, which lack any traps or routes that this cycle's add. That deposit may then still be changing, by tenfold or more. What one reactant deposits otherwise is named at about that share, and etching is a net loss of the metal. Such rates assume an endless supply of gas. Self-limited growth needn't be saturated, since the cycle may clear the residues that stop a reactant by itself. A window is where growth is self-limited, the metal's share of the deposit is within 9 at.% of the film's, the precursor doesn't go on depositing with its residues, and no foreign solid is named. One is named only if it's favoured at the end of every dose (in unlimited growth, of the precursor's), among the elements and the incomplete set of compounds, nearly all binary, that were calculated. The face also has to hold over one atom a nm² of each of its foreign elements, even if only in whole ligands, so a solid may be favoured within a window too. Of several, the one that gains most for each of its atoms is named, though another may be more stable. All four functionals put every checked deposition from a halide, a carbonyl or RuO4 too far uphill, by about half of its enthalpy's mean size, so a lack of growth, or etching, may be false even where they agree.", "doubt": "With no Hubbard U, rev-vdW-DF2 forms CoO from its elements with a static energy of -1.58 eV, 32% less in size than r²SCAN+rVV10's -2.33, so it may miss an oxide. The precursor's carbon has no sink in the model's main runs, so any that stays shuts the face, and limits the growth by assumption. A lack of deposition by the precursor alone, or a window's upper end, is therefore no sign that it's stable. In the other limit, if its carbon can also become graphite with no barrier, which may be too easy, the precursor alone first goes on depositing at 50 °C in rev-vdW-DF2. Only bare C atoms and chains become graphite, so any other fragments can jam the face, and delay that by over 100 K. Near or below the simulated amounts of C*, DFT's layers rebuild the face or react, so their saturation is unsure, and a real face may go on reacting.", "rev-vdW-DF2": {"outcomes": {"50 to 650 °C": "unlimited growth, with solid C favoured"}, "°C": [100, 150, 200, 250, 300, 350, 400], "Co in a cycle": [28, 1100, 19000, 170000, 160000, 160000], "Co from the precursor alone, with no sink for its carbon": [28, 1100, 19000, 160000, 170000, 160000, 160000], "Co from the precursor alone, if its residues can form solids, and its carbon graphite, with no barrier": [28, 1100, 19000, 160000, 170000, 160000, 160000], "still_changing_in_the_last_cycle": "250 to 275 °C", "C left in broken ligands by its first dose": [0, 0, 0, 0, 0, 0, 0]}, "r²SCAN+rVV10": {"outcomes": {"50 to 650 °C": "unlimited growth, with solid C favoured"}, "°C": [100, 150, 200, 250, 300, 350, 400], "Co in a cycle": [72, 2600, 170000, 160000, 150000], "Co from the precursor alone, with no sink for its carbon": [72, 2600, 39000, 170000, 170000, 160000, 160000], "Co from the precursor alone, if its residues can form solids, and its carbon graphite, with no barrier": [72, 2600, 39000, 170000, 170000, 160000, 160000], "still_changing_in_the_last_cycle": "200 °C", "C left in broken ligands by its first dose": [0, 0, 0, 0, 0, 0, 0]}, "optB88-vdW": {"outcomes": {"50 to 650 °C": "unlimited growth, with solid C favoured"}, "°C": [100, 150, 200, 250, 300, 350, 400], "Co in a cycle": [90, 3000, 45000, 180000, 170000, 160000, 160000], "Co from the precursor alone, with no sink for its carbon": [90, 3000, 46000, 190000, 170000, 160000, 160000], "Co from the precursor alone, if its residues can form solids, and its carbon graphite, with no barrier": [90, 3000, 46000, 190000, 170000, 160000, 160000], "C left in broken ligands by its first dose": [0, 0, 0, 0, 0, 0, 0]}, "RPBE": {"outcomes": {"50 to 200 °C": "unlimited growth", "225 to 300 °C": "unlimited growth, with solid C favoured", "325 to 650 °C": "unlimited growth"}, "°C": [100, 150, 200, 250, 300, 350, 400], "Co in a cycle": [2300, 23000, 110000, 160000, 170000, 160000, 140000], "Co from the precursor alone, with no sink for its carbon": [2300, 23000, 110000, 160000, 170000, 160000, 140000], "Co from the precursor alone, if its residues can form solids, and its carbon graphite, with no barrier": [2300, 23000, 110000, 160000, 170000, 160000, 140000], "C left in broken ligands by its first dose": [0, 0, 0, 0, 0, 0, 0]}, "rev-vdW-DF2, if every adsorbate crowds every other": {"50 to 650 °C": "unlimited growth, with solid C favoured"}}, "one_simulated_cycle": {"about": "Cycle 22 of rev-vdW-DF2's simulation at 50 °C, on each nm². Only the largest amounts are given.", "doses": [{"dose": "Co2(CO)8", "gases_given_off_less_taken_up": {"CO(g)": 1.1, "Co2(CO)8(g)": -0.13}, "left_after_its_purge": {"CO*": 9.4}}, {"dose": "CH3OH", "gases_given_off_less_taken_up": {}, "left_after_its_purge": {"CO*": 9.4}}]}, "simulated_window_up_to_400_°C": {"rev-vdW-DF2": "none", "r²SCAN+rVV10": "none", "optB88-vdW": "none", "RPBE": "none", "agreement": "No functional has one.", "rev-vdW-DF2, if every adsorbate crowds every other": "none"}}